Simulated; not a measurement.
{"formula": "TlCrPuO6", "space_group": "P-31c", "property": "band gap", "method": {"name": "HSE06, without phonons or spin–orbit coupling", "program": "dft", "known_error": "We have no test on such magnets, and in our tests on four magnetic dioxides of actinides HSE06 missed the measured gap by 0.3 eV on average."}, "notes": ["The least direct gap is taken within one spin.", "Spin–orbit coupling, which is left out, may narrow this gap.", "In our tests on 202 insulators with thallium, it took 0.15 eV off the gap in the median, and up to 1.0.", "HSE06's band edges were sought on its k-mesh, at points where the ground state's bands lie at or near their edges, and where its own levels pointed to a narrower gap. So a place that symmetry doesn't fix is usually taken from those bands, and is only rough.", "HSE06 can hold up moments and open a false gap in a compound that is really a metal, as many with one d electron or a mixed valence are.", "Coordinates of k are in the reciprocal axes of the conventional cell.", "The remaining notes are on the crystal's structure and ground state.", "A partly filled 5f shell has several states in r²SCAN, and a calculation can end in one that is up to 0.1 eV per atom above the lowest, with another gap and another ranking of the magnetic orders.", "r²SCAN puts the filled 5f levels of plutonium too high and the empty ones too low, so the real gap may be much wider than r²SCAN's, as it was by 1.5 to 2 eV in our tests of three dioxides.", "r²SCAN can choose the wrong magnetic order, or give one to a crystal that really has none."], "caution": "The crystal's structure or ground state is in some doubt; see the notes after the results.", "values": {"band_gap_eV": 1.73, "gap_type": "indirect", "valence_top_at": "near k = (0.62, −0.27, 0.38)", "conduction_bottom_at": "near k = (0.34, 0.33, 0.16)", "least_direct_gap_eV": 1.79, "least_direct_gap_at": "near k = (0.62, −0.27, 0.38)", "band_gap_with_spin_orbit_eV": null}, "structure": {"cell": {"a": 5.294, "c": 9.435}, "sites": [["Tl", "2b", 0, 0, 0], ["Cr", "2c", "1/3", "2/3", 0.25], ["Pu", "2d", "2/3", "1/3", 0.25], ["O", "12i", 0.0179, 0.3648, 0.1366]], "relaxed_in": "r²SCAN", "starting_structure": "a calculated one from the Alexandria database"}, "ground_state": {"method": "r²SCAN", "program": "dft", "energy_above_hull_meV_per_atom": 176, "band_gap_eV": 0.43, "band_gap_with_spin_orbit_eV": 0.35, "magnetic_order": "ferromagnetic", "kind_of_order_is_decided_in_this_method": false}, "notes_on_the_results": {"notes": ["Both edges belong to the majority spin.", "HSE06 with spin–orbit coupling isn't set up here for magnets. The change that the coupling makes in r²SCAN would leave a gap of 1.65 eV, but what it does to this partly filled shell there needn't hold in HSE06.", "The remaining notes are on the crystal's structure and ground state.", "The ground state's moments on plutonium are the spins alone, without the orbital moments that spin–orbit coupling brings. The real moments on plutonium, and their order, may be quite different, or they may vanish.", "The magnetic order is undecided, since the lowest states are too close to rank with confidence.", "The gap depends on the order: in r²SCAN and on the same k-points, another state, with opposed spins and no net moment, has a gap that is 0.07 eV wider.", "A run with spin–orbit coupling can settle in several states, so it was started both afresh and from the saved density of a run without the coupling. The start from the density gives the values with the coupling, since it ended 146 meV per Pu atom below the fresh start, which had a gap of 0.07 eV. These starts can't rule out a still lower state. Each run that read the density was on the DFT code, and its time includes a repeat of the run that saved it."]}, "run_times": {"this_property": ["HSE06 single point with band energies, 2 runs (18 atoms, 48 k-points, bands at 4 k-points, spin-polarised): 3.3 to 15 min each on 16 vCPUs (Intel Xeon).", "PBEsol+U single point, 2 runs (18 atoms, 12 k-points, spin-polarised): 11 to 21 s each on 4 vCPUs (Intel Xeon).", "PBEsol+U search for the lowest filling of the orbitals (18 atoms, 12 k-points, spin-polarised, light settings): 5.3 min on 4 vCPUs (Intel Xeon).", "Together these used 5.2 vCPU-hours."]}}